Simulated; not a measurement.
{"formula": "GdC2", "space_group": "I4/mmm", "property": "relaxed structure and ground state", "method": {"name": "r²SCAN+D3", "program": "dft", "in_general": "The crystal is relaxed with density functional theory in a plane-wave PAW code, using r²SCAN+D3, with spin. That is r²SCAN, a meta-GGA functional, with the D3(BJ) correction for dispersion forces. DFT starts from a learned potential's guess (PET-MAD or PET-OMat) where that lies near the starting structure, and from the starting structure too where the guess goes far. A few collinear magnetic orders are tried wherever a moment survives, and the relaxation keeps the starting symmetry unless such an order lowers it. All this is at 0 K, for perfectly ordered crystals, without zero-point energy, spin–orbit coupling or a Hubbard U. D3 adds an attraction between pairs of atoms, whose strength goes by their elements and their numbers of neighbours. It is used with Becke–Johnson damping and without its three-body term. D4 has one, but its pair terms differ too, since they depend on charges and have other fitted numbers. In the binding between layers, chains or molecules, that difference outweighed the triples in about half of 38 crystals that we compared. For some elements the pairs' strength can change abruptly with the number of neighbours, which put steps of up to 75 meV per atom in the energies of their measured crystals as we scaled the cells. Such steps turned up with Cr, Mn, Fe, Co, Ni, Ge, Mo, Tc, Ru, Pd, In, Sn, W, Re, Tl and Pb, though seldom with some of them."}, "structure": {"cell": {"a": 3.703, "c": 6.249}, "sites": [["Gd", "2a", 0, 0, 0], ["C", "4e", 0, 0, 0.3968]], "relaxed_in": "r²SCAN+D3", "starting_structure": "a calculated one from the Materials Project", "before_relaxation": {"space_group": "I4/mmm", "cell": {"a": 3.723, "c": 6.265}, "sites": [["Gd", "2a", 0, 0, 0], ["C", "4e", 0, 0, 0.3968]]}}, "values": {"volume_Å3_per_atom": 14.28, "density_g_per_cm3": 7.02, "formation_energy_eV_per_atom": -0.318, "band_gap_eV": 0.0, "magnetic_order": "antiferromagnetic", "net_spin_moment_μB_per_formula_unit": 0.0, "largest_atomic_spin_moment_μB": 6.93}, "notes_on_the_results": {"notes": ["Relaxed GdC₂: space group I4/mmm, 3 atoms in the primitive cell, 14.28 Å³ per atom, 7.02 g/cm³", "Neighbours: Gd has 10 C (2 at 2.48 and 8 at 2.70 Å) and 4 Gd at 3.70 Å. C has 1 C at 1.29 Å and 5 Gd (1 at 2.48 and 4 at 2.70 Å).", "Formation energy: −0.318 eV per atom, from ferromagnetic hcp Gd (space group P6_3/mmc) and graphite (space group P6_3/mmc).", "Magnetism: antiferromagnetic, with no net moment. Spins are parallel out to 3.70 Å, and opposed in all of the Gd–Gd pairs at 4.08 Å and in none at 5.24 Å. The spins form alternating (001) layers, 3.1 Å apart. The moments within atomic spheres, whose radii are about 0.4 of each atom's shortest bond and so grow with it, are Gd ±6.93 μB.", "This is the lowest state found from seven collinear starts. On the structure relaxed from parallel spins, rougher runs with fewer k-points give the states these energies in meV per Gd, by the share of Gd–Gd pairs that are opposed: this order (none at 3.71 Å, all at 4.07 Å and none at 6.24 Å), −18.5; half at 3.71 Å, half at 4.07 Å and all at 6.24 Å, −16.2; half at 3.71 Å, half at 4.07 Å and none at 6.24 Å, −8.9; none at 3.71 Å, half at 4.07 Å and all at 6.24 Å, −5.4; all at 3.71 Å, half at 4.07 Å and none at 6.24 Å, −0.3; parallel, 0. With each relaxed and with the full k-points, this state lies 20 meV per Gd below parallel spins. The list leaves out further states, from 0.0 up.", "Band gap (r²SCAN+D3): none, so it is a metal. The density of states at the Fermi level, averaged over about 0.1 eV, is 0.25 per eV per atom."]}, "run_times": {"this_calculation": ["r²SCAN+D3 single point, 10 runs (spin-polarised): from 3 s (3 atoms, 200 k-points) to 10 s (12 atoms, 216 k-points, light settings) on 4 vCPUs (AMD EPYC), summing to 62 s.", "r²SCAN+D3 single point (6 atoms, 2,744 k-points, spin-polarised): 6 s on 16 vCPUs (AMD EPYC).", "r²SCAN+D3 relaxation, 2 runs (spin-polarised): 7 s (3 atoms, 800 k-points, 5 steps) and 7 s (6 atoms, 392 k-points, 4 steps) on 4 vCPUs (AMD EPYC).", "r²SCAN+D3 relaxation (3 atoms, 5,488 k-points, spin-polarised, 5 steps): 8 s on 16 vCPUs (AMD EPYC).", "r²SCAN+D3 single point with band energies (6 atoms, 2,744 k-points, bands at 233 k-points, spin-polarised): 8 s on 16 vCPUs (AMD EPYC).", "s-dftd3, D3 dispersion energies at several volumes (3 atoms): 1 s on 4 vCPUs (Intel Xeon).", "Together these used 11 vCPU-minutes."]}}